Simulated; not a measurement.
{"material": "Sc₃RuC₄ on Cd₂SeTe(110)", "family": "metallic compounds on III–V and II–VI semiconductors", "design": {"semiconductor": "Cd2SeTe", "face": "(110)", "contact": "Sc3RuC4"}, "name": "Sc₃RuC₄ on Cd₂SeTe(110)", "semiconductor": "Cd2SeTe", "semiconductor_face": "(110)", "contact": "Sc3RuC4", "contact_structure": "relaxed from COD 4302610", "contact_space_group": "Immm", "spin": "none, so any magnetic order is left out", "terminating_element": null, "segregated_element": null, "method": "Periodic cells of alternating semiconductor and contact, each with two interfaces and its own orientation of the contact, which takes the strain. The learned potential PET-MAD chose each cell's endings and arrangement. Our DFT code then relaxed all but the semiconductor's middle in r²SCAN (PAW, 480 eV). A barrier joins r²SCAN's Fermi level to the bulk's HSE06 band edges through the electrostatic potential in that middle, with spin–orbit coupling in the valence edge. It and the interface energy are means of the cell's two interfaces. The interface energy is against the bulk semiconductor and the strained contact, whose strain energy is the learned potential's, at the chemical potentials given, which are in the middle of any range that is left free, and against the pure element for any added atoms. That with no reservoir has each cell at the potentials that favour it least, of those that the two crystals allow with the difference between the two mixed elements held as given. A relaxation has settled once its forces are under 0.12 eV/Å and the next step promises under 0.03 eV, or once they are under 0.35 eV/Å and two steps have gained under 0.03 eV.", "check_against_measurements": {"summary": "This method failed its comparison with measurements on such contacts. Against 47 published barriers of cleanly laid contacts on III–V crystals, nearly all pure metals and two on an antimony-covered face, it was 0.30 eV off (root mean square), and 0.19 eV too low on average. The difference between two contacts on one crystal was 0.22 eV off, which is worse than the 0.17 eV of predicting none, though the difference between two semiconductors under one metal did beat that. These compounds, the ordered alloys and interface energies are unchecked. So these values are this method's, and aren't known to be a real contact's.", "properties": {}}, "notes": ["every interface is clean and at 0 K; the search lets the outer 3 to 4 Å of each crystal mix, which for a reactive metal can take up most or all of the contact, as that may be only 11 Å thick", "the search is short and can miss the lowest arrangement, and the barriers have no image lowering or band bending", "the k-mesh is shifted to leave out the zone's centre, so states at a band's very edge aren't sampled; a negative barrier means that the Fermi level lies in the band, and its size is rough", "VASP supplied the band edges' small steps from the k-mesh to the true extrema, and the spin–orbit shift", "the two mixed elements' chemical potentials differ as the energies of formation of CdSe and CdTe do, or as nearly as the contact allows", "Cd₂SeTe is an ordered crystal, which stands for the alloy with equal parts", "a parent compound's calculated gap is 0.2 to 0.4 eV too narrow, so this crystal's is probably narrower than the real alloy's", "the comparison with measurements above has no II–VI crystal; in a separate one, electron barriers on ZnS, ZnTe and CdTe were nearly 0.4 eV too low"], "caution": "Some of these results are doubtful; see the notes after them.", "electron_barrier_eV": -0.35, "hole_barrier_eV": 1.44, "hse06_band_gap_eV": 1.1, "interface_energy_J_per_m2": -0.1, "interface_energy_with_no_reservoir_J_per_m2": 1.48, "values_are": "means over the cells", "cells_without_a_result": 0, "barrier_standard_error_eV": 0.21, "barrier_standard_error_is": "from the difference between a cell's two interfaces", "chemical_potentials_against_the_elements_eV": {"Cd": -0.55, "Se": -0.95, "Te": -0.55, "Sc": -0.59, "Ru": -1.76, "C": -0.44}, "cells": [{"contact_face": "(001)", "contact_strains_percent": [0.1, -4.5], "area_angstrom2": 56.9, "formula": "C32Cd23Ru8Sc34Se13Te13", "electron_barrier_eV": -0.33, "hole_barrier_eV": 1.43, "interface_energy_J_per_m2": -0.34, "rough_electron_barriers_at_the_semiconductors_upper_and_lower_faces_from_the_field_in_its_middle_eV": [-0.12, -0.54], "k_mesh": [4, 4, 1], "largest_force_eV_per_angstrom": 0.083, "relaxation_settled": true, "thickest_mixed_layer_angstrom": 2.9, "contact_atoms": 74, "contact_atoms_over_3.6_angstrom_from_the_semiconductors": 57, "structure_from_the_learned_potential": {"lattice_angstrom": [[4.501, 6.324, 0.0], [-4.501, 6.324, 0.0], [0.567, -4.572, 43.058]], "species": ["C", "C", "C", "C", "C", "C", "C", "C", "Sc", "Sc", "Sc", "Sc", "Sc", "Sc", "Sc", "Sc", "Se", "Se", "Te", "Cd", "Cd", "Se", "Sc", "Cd", "Te", "Te", "Cd", "Cd", "Se", "Cd", "Se", "Cd", "Cd", "Te", "Cd", "Te", "Se", "Cd", "Se", "Cd", "Cd", "Te", "Cd", "Te", "Se", "Cd", "Se", "Cd", "Cd", "Te", "Cd", "Te", "Se", "Cd", "Se", "Cd", "Cd", "Te", "Cd", "Te", "Cd", "Cd", "Se", "Sc", "Te", "Te", "Se", "Sc", "Sc", "Sc", "Sc", "Sc", "Sc", "Sc", "Sc", "C", "C", "C", "C", "C", "C", "C", "C", "Ru", "Ru", "Ru", "Ru", "Sc", "Sc", "Sc", "Sc", "C", "C", "C", "C", "C", "C", "C", "C", "Sc", "Sc", "Sc", "Sc", "Sc", "Sc", "Sc", "Sc", "C", "C", "C", "C", "C", "C", "C", "C", "Ru", "Ru", "Ru", "Ru", "Sc", "Sc", "Sc", "Sc"], "cartesian_positions_angstrom": [[-3.012, 6.738, -16.782], [0.075, 0.385, -16.773], [0.074, 6.734, -16.764], [1.487, 9.862, -16.763], [0.077, 9.872, -16.751], [1.486, 6.703, -16.752], [0.071, 3.546, -16.748], [1.479, 3.56, -16.728], [-1.47, 5.145, -16.276], [3.031, 8.277, -16.209], [-1.471, 8.32, -16.181], [3.039, 5.125, -16.137], [-3.68, 6.708, -14.546], [0.89, 9.888, -14.502], [0.721, 6.727, -14.503], [0.614, 3.602, -14.465], [-1.548, 5.146, -13.7], [3.117, 8.137, -13.559], [-1.504, 8.452, -13.304], [3.002, 5.192, -13.187], [0.638, 5.591, -11.707], [0.284, 11.008, -11.224], [-0.012, 8.47, -10.822], [-0.094, 3.118, -10.636], [2.308, 7.986, -9.169], [-2.272, 7.991, -9.133], [-0.221, 5.78, -9.099], [-0.025, 12.4, -9.008], [0.01, 11.043, -6.756], [2.258, 3.24, -6.745], [-0.01, 4.699, -6.72], [-2.254, 3.208, -6.764], [0.0, 12.537, -4.5], [-2.25, 7.905, -4.5], [0.0, 6.213, -4.5], [2.25, 7.905, -4.5], [0.0, 11.068, -2.25], [2.25, 3.273, -2.25], [0.0, 4.744, -2.25], [-2.25, 3.273, -2.25], [0.0, 12.537, 0.0], [-2.25, 7.905, 0.0], [0.0, 6.213, 0.0], [2.25, 7.905, 0.0], [0.0, 11.068, 2.25], [2.25, 3.273, 2.25], [0.0, 4.744, 2.25], [-2.25, 3.273, 2.25], [0.0, 12.537, 4.5], [-2.25, 7.905, 4.5], [0.0, 6.213, 4.5], [2.25, 7.905, 4.5], [-0.029, 11.069, 6.774], [2.249, 3.222, 6.739], [0.045, 4.759, 6.76], [-2.22, 3.283, 6.759], [-0.119, 0.293, 8.629], [-2.059, 7.676, 8.972], [0.312, 5.971, 9.213], [2.22, 8.223, 9.235], [1.806, 3.747, 10.155], [-1.158, 3.898, 11.149], [3.56, 5.131, 11.81], [1.136, 5.342, 12.516], [1.298, 8.178, 13.184], [1.328, 2.404, 13.206], [-2.981, 5.352, 13.663], [-0.76, 10.12, 14.346], [3.733, 6.821, 14.375], [-1.02, 3.713, 14.458], [-1.009, 6.911, 14.554], [1.344, 5.305, 15.968], [1.357, 8.442, 16.098], [1.345, 2.172, 16.111], [-3.148, 5.299, 16.215], [-1.604, 10.063, 16.638], [2.898, 6.867, 16.641], [-0.2, 10.025, 16.658], [-0.197, 0.58, 16.667], [-0.192, 3.727, 16.68], [-1.607, 3.699, 16.707], [-0.187, 6.888, 16.717], [-1.612, 6.901, 16.744], [1.356, 10.03, 18.392], [-3.144, 6.905, 18.396], [1.353, 3.736, 18.347], [1.353, 6.877, 18.349], [3.59, 5.307, 18.346], [-0.898, 2.136, 18.354], [-0.884, 5.303, 18.361], [-0.895, 8.477, 18.356], [-1.611, 3.719, 19.981], [-1.611, 6.886, 19.985], [-1.616, 10.052, 19.97], [2.884, 6.88, 19.969], [-0.191, 10.05, 19.978], [-0.191, 0.558, 19.978], [-0.186, 3.722, 19.975], [-0.187, 6.886, 19.979], [-3.151, 5.306, 20.756], [1.35, 2.149, 20.752], [1.349, 5.306, 20.747], [1.349, 8.462, 20.752], [-0.902, 10.05, 22.218], [3.599, 6.891, 22.216], [-0.902, 3.732, 22.221], [-0.902, 6.89, 22.225], [2.057, 5.307, 22.996], [2.058, 8.471, 22.998], [-2.44, 5.31, 23.006], [-2.441, 8.468, 23.002], [0.636, 11.631, 23.0], [0.636, 2.143, 22.998], [0.633, 5.305, 23.0], [0.635, 8.467, 23.0], [3.601, 5.297, 24.589], [-0.899, 2.168, 24.591], [-0.899, 5.311, 24.62], [-0.898, 8.464, 24.61], [1.345, 6.888, 24.629], [1.35, 10.057, 24.635], [-3.144, 6.889, 24.636], [1.35, 3.725, 24.632]]}, "structure_relaxed_in_r2scan": {"lattice_angstrom": [[4.501, 6.324, 0.0], [-4.501, 6.324, 0.0], [0.577, -4.559, 42.972]], "species": ["C", "C", "C", "C", "C", "C", "C", "C", "Sc", "Sc", "Sc", "Sc", "Sc", "Sc", "Sc", "Sc", "Se", "Se", "Te", "Cd", "Cd", "Se", "Sc", "Cd", "Te", "Te", "Cd", "Cd", "Se", "Cd", "Se", "Cd", "Cd", "Te", "Cd", "Te", "Se", "Cd", "Se", "Cd", "Cd", "Te", "Cd", "Te", "Se", "Cd", "Se", "Cd", "Cd", "Te", "Cd", "Te", "Se", "Cd", "Se", "Cd", "Cd", "Te", "Cd", "Te", "Cd", "Cd", "Se", "Sc", "Te", "Te", "Se", "Sc", "Sc", "Sc", "Sc", "Sc", "Sc", "Sc", "Sc", "C", "C", "C", "C", "C", "C", "C", "C", "Ru", "Ru", "Ru", "Ru", "Sc", "Sc", "Sc", "Sc", "C", "C", "C", "C", "C", "C", "C", "C", "Sc", "Sc", "Sc", "Sc", "Sc", "Sc", "Sc", "Sc", "C", "C", "C", "C", "C", "C", "C", "C", "Ru", "Ru", "Ru", "Ru", "Sc", "Sc", "Sc", "Sc"], "cartesian_positions_angstrom": [[-3.019, 6.726, -16.771], [0.066, 0.386, -16.762], [0.062, 6.724, -16.766], [1.484, 9.856, -16.763], [0.073, 9.859, -16.738], [1.479, 6.7, -16.752], [0.058, 3.538, -16.749], [1.466, 3.55, -16.713], [-1.482, 5.136, -16.272], [3.025, 8.274, -16.211], [-1.481, 8.3, -16.177], [3.033, 5.115, -16.154], [-3.695, 6.699, -14.565], [0.879, 9.861, -14.525], [0.729, 6.713, -14.558], [0.622, 3.581, -14.482], [-1.551, 5.134, -13.707], [3.07, 8.128, -13.573], [-1.511, 8.417, -13.28], [2.991, 5.149, -13.154], [0.594, 5.622, -11.72], [0.306, 11.011, -11.19], [-0.006, 8.457, -10.801], [-0.016, 3.076, -10.862], [2.36, 8.006, -9.187], [-2.279, 7.99, -9.106], [-0.2, 5.762, -9.105], [-0.024, 12.394, -8.978], [0.019, 11.028, -6.718], [2.254, 3.248, -6.769], [-0.003, 4.706, -6.689], [-2.231, 3.205, -6.797], [0.0, 12.537, -4.5], [-2.25, 7.905, -4.5], [0.0, 6.213, -4.5], [2.25, 7.905, -4.5], [0.0, 11.068, -2.25], [2.25, 3.273, -2.25], [0.0, 4.744, -2.25], [-2.25, 3.273, -2.25], [0.0, 12.537, 0.0], [-2.25, 7.905, 0.0], [0.0, 6.213, 0.0], [2.25, 7.905, 0.0], [0.0, 11.068, 2.25], [2.25, 3.273, 2.25], [0.0, 4.744, 2.25], [-2.25, 3.273, 2.25], [0.0, 12.537, 4.5], [-2.25, 7.905, 4.5], [0.0, 6.213, 4.5], [2.25, 7.905, 4.5], [-0.06, 11.089, 6.808], [2.252, 3.196, 6.771], [0.034, 4.715, 6.686], [-2.257, 3.273, 6.806], [-0.196, 0.082, 8.975], [-2.116, 7.572, 8.957], [0.297, 5.926, 9.172], [2.211, 8.247, 9.273], [1.84, 3.715, 10.039], [-1.148, 3.951, 11.263], [3.676, 5.097, 11.499], [1.327, 5.345, 12.517], [1.335, 8.161, 13.195], [1.358, 2.424, 13.18], [-3.065, 5.357, 13.7], [-0.782, 10.128, 14.411], [3.719, 6.85, 14.467], [-0.995, 3.774, 14.464], [-1.013, 6.886, 14.532], [1.357, 5.323, 15.97], [1.357, 8.459, 16.114], [1.354, 2.178, 16.111], [-3.151, 5.314, 16.234], [-1.599, 10.054, 16.651], [2.902, 6.906, 16.668], [-0.194, 10.043, 16.68], [-0.188, 0.588, 16.702], [-0.195, 3.721, 16.67], [-1.606, 3.73, 16.704], [-0.195, 6.916, 16.694], [-1.612, 6.903, 16.731], [1.351, 10.054, 18.367], [-3.15, 6.902, 18.373], [1.352, 3.747, 18.322], [1.351, 6.886, 18.328], [3.583, 5.315, 18.33], [-0.898, 2.152, 18.33], [-0.881, 5.314, 18.335], [-0.899, 8.481, 18.332], [-1.61, 3.728, 19.961], [-1.608, 6.898, 19.965], [-1.617, 10.058, 19.953], [2.884, 6.895, 19.953], [-0.192, 10.055, 19.961], [-0.193, 0.574, 19.962], [-0.185, 3.732, 19.953], [-0.185, 6.897, 19.957], [-3.151, 5.313, 20.718], [1.35, 2.156, 20.709], [1.349, 5.314, 20.709], [1.349, 8.472, 20.709], [-0.902, 10.052, 22.199], [3.599, 6.896, 22.199], [-0.9, 3.732, 22.201], [-0.901, 6.894, 22.204], [2.06, 5.311, 22.947], [2.061, 8.475, 22.946], [-2.435, 5.31, 22.957], [-2.438, 8.473, 22.951], [0.638, 11.636, 22.95], [0.637, 2.151, 22.948], [0.633, 5.31, 22.953], [0.636, 8.473, 22.949], [3.6, 5.304, 24.542], [-0.9, 2.164, 24.544], [-0.902, 5.312, 24.576], [-0.902, 8.466, 24.56], [1.344, 6.892, 24.57], [1.349, 10.057, 24.576], [-3.145, 6.892, 24.575], [1.348, 3.729, 24.574]]}}, {"contact_face": "(001)", "contact_strains_percent": [-0.4, -4.0], "area_angstrom2": 85.4, "formula": "C48Cd28Ru12Sc47Se18Te17", "electron_barrier_eV": -0.17, "hole_barrier_eV": 1.27, "interface_energy_J_per_m2": -0.17, "rough_electron_barriers_at_the_semiconductors_upper_and_lower_faces_from_the_field_in_its_middle_eV": [0.41, -0.76], "depth_of_the_deepest_atom_whose_bonding_differs_from_the_bulks_angstrom": 4.5, "k_mesh": [4, 2, 1], "largest_force_eV_per_angstrom": 0.138, "relaxation_settled": false, "thickest_mixed_layer_angstrom": 0.0, "contact_atoms": 107, "contact_atoms_over_3.6_angstrom_from_the_semiconductors": 82, "structure_from_the_learned_potential": {"lattice_angstrom": [[4.501, 6.324, 0.0], [-9.002, 6.324, 0.0], [4.732, -1.509, 38.441]], "species": ["C", "C", "C", "C", "C", "C", "C", "C", "C", "C", "C", "C", "Sc", "Sc", "Sc", "Sc", "Sc", "Sc", "Sc", "Sc", "Sc", "Sc", "Sc", "Se", "Te", "Se", "Se", "Te", "Te", "Te", "Cd", "Cd", "Cd", "Se", "Cd", "Se", "Cd", "Se", "Cd", "Cd", "Te", "Cd", "Te", "Cd", "Te", "Se", "Cd", "Se", "Cd", "Se", "Cd", "Cd", "Te", "Cd", "Te", "Cd", "Te", "Se", "Cd", "Se", "Cd", "Se", "Cd", "Cd", "Te", "Cd", "Te", "Cd", "Te", "Se", "Cd", "Se", "Cd", "Se", "Cd", "Cd", "Te", "Cd", "Te", "Te", "Cd", "Cd", "Te", "Se", "Se", "Se", "Sc", "Sc", "Sc", "Sc", "Sc", "Sc", "Sc", "Sc", "Sc", "Sc", "Sc", "Sc", "C", "C", "C", "C", "C", "C", "C", "C", "C", "C", "C", "C", "Ru", "Ru", "Ru", "Ru", "Ru", "Ru", "Sc", "Sc", "Sc", "Sc", "Sc", "Sc", "C", "C", "C", "C", "C", "C", "C", "C", "C", "C", "C", "C", "Sc", "Sc", "Sc", "Sc", "Sc", "Sc", "Sc", "Sc", "Sc", "Sc", "Sc", "Sc", "C", "C", "C", "C", "C", "C", "C", "C", "C", "C", "C", "C", "Ru", "Ru", "Ru", "Ru", "Ru", "Ru", "Sc", "Sc", "Sc", "Sc", "Sc", "Sc"], "cartesian_positions_angstrom": [[-4.28, 3.96, -14.554], [-4.718, 5.228, -14.54], [1.283, 7.314, -14.26], [1.787, 5.992, -14.232], [-1.782, 6.294, -14.273], [-1.352, 4.933, -14.248], [-5.748, 8.186, -14.224], [-6.249, 9.511, -14.195], [-2.707, 9.205, -14.245], [-3.124, 10.556, -14.21], [-0.272, 2.113, -14.163], [0.265, 0.796, -14.149], [-0.719, 8.239, -13.743], [-3.764, 7.265, -13.69], [-5.17, 11.434, -13.609], [0.703, 4.102, -13.593], [-6.696, 6.205, -13.628], [-2.36, 2.981, -13.624], [-1.883, 5.583, -12.115], [1.526, 6.756, -12.005], [-2.518, 9.854, -11.986], [-5.941, 8.824, -11.956], [0.005, 1.506, -11.923], [0.299, 9.106, -11.522], [-4.91, 5.991, -11.361], [-4.682, 11.194, -11.015], [0.258, 4.517, -10.977], [-2.294, 8.074, -9.277], [-2.025, 1.49, -9.189], [-6.893, 8.146, -9.122], [0.012, 6.472, -8.778], [-8.863, 6.216, -8.509], [-4.582, 6.607, -8.526], [-4.472, 4.711, -6.746], [-2.154, 9.477, -6.799], [-4.463, 10.868, -6.595], [2.134, 3.31, -6.709], [-0.08, 4.791, -6.767], [-2.242, 3.193, -6.827], [-4.501, 6.213, -4.5], [-2.25, 7.905, -4.5], [-4.501, 12.537, -4.5], [-6.751, 7.905, -4.5], [0.0, 6.213, -4.5], [2.25, 7.905, -4.5], [-4.501, 4.744, -2.25], [-2.25, 9.598, -2.25], [-4.501, 11.068, -2.25], [2.25, 3.273, -2.25], [0.0, 4.744, -2.25], [-2.25, 3.273, -2.25], [-4.501, 6.213, 0.0], [-2.25, 7.905, 0.0], [-4.501, 12.537, 0.0], [-6.751, 7.905, 0.0], [0.0, 6.213, 0.0], [2.25, 7.905, 0.0], [-4.501, 4.744, 2.25], [-2.25, 9.598, 2.25], [-4.501, 11.068, 2.25], [2.25, 3.273, 2.25], [0.0, 4.744, 2.25], [-2.25, 3.273, 2.25], [-4.501, 6.213, 4.5], [-2.25, 7.905, 4.5], [-4.501, 12.537, 4.5], [-6.751, 7.905, 4.5], [0.0, 6.213, 4.5], [2.25, 7.905, 4.5], [-4.373, 4.791, 6.751], [-2.12, 9.616, 6.767], [-4.527, 10.817, 6.535], [2.043, 3.278, 6.792], [-0.095, 4.846, 6.884], [-2.162, 3.268, 6.741], [-4.199, 6.784, 8.448], [2.056, 7.455, 8.562], [0.052, -0.059, 8.4], [-6.739, 7.797, 8.976], [-2.117, 8.453, 9.338], [-0.442, 5.959, 9.534], [1.448, 8.315, 11.067], [-5.81, 10.51, 11.079], [-3.988, 6.246, 11.442], [-7.221, 5.274, 11.47], [-0.023, 2.872, 11.486], [-6.516, 7.819, 12.192], [-3.503, 8.941, 12.218], [-1.977, 4.656, 12.306], [0.952, 5.535, 12.331], [-5.07, 3.776, 12.353], [-0.485, 0.377, 12.392], [-1.242, 7.32, 13.896], [-2.783, 2.02, 13.905], [-5.762, 10.428, 13.98], [-4.237, 6.281, 14.033], [-7.26, 5.207, 14.06], [0.227, 3.033, 14.056], [-3.745, 9.542, 14.54], [-3.235, 8.234, 14.538], [-6.25, 7.172, 14.553], [-6.742, 8.483, 14.55], [-2.22, 5.336, 14.551], [0.743, 6.365, 14.552], [-1.785, 3.992, 14.559], [1.22, 5.031, 14.572], [-0.278, 9.272, 14.566], [-5.223, 4.293, 14.586], [-0.782, 1.079, 14.592], [4.216, 6.076, 14.608], [1.754, 3.608, 16.258], [-2.729, 6.781, 16.247], [-1.28, 2.543, 16.255], [-4.269, 10.98, 16.268], [-5.743, 5.722, 16.278], [0.233, 7.823, 16.229], [-8.008, 7.294, 16.253], [-3.504, 4.133, 16.236], [2.477, 6.24, 16.234], [-4.998, 8.356, 16.243], [-2.003, 9.404, 16.236], [-0.514, 5.191, 16.228], [1.226, 5.046, 17.856], [-3.264, 8.205, 17.869], [-1.778, 3.994, 17.86], [4.229, 6.096, 17.86], [-6.262, 7.151, 17.867], [-0.274, 9.262, 17.864], [-6.739, 8.492, 17.862], [-2.245, 5.338, 17.862], [-0.757, 1.111, 17.856], [-3.737, 9.544, 17.872], [-5.239, 4.28, 17.875], [0.743, 6.385, 17.852], [0.237, 3.078, 18.619], [-4.251, 6.244, 18.654], [-2.768, 2.029, 18.632], [-5.758, 10.451, 18.638], [-7.257, 5.181, 18.648], [-1.255, 7.303, 18.644], [-6.502, 7.818, 20.107], [-2.017, 4.667, 20.109], [-0.512, 0.441, 20.092], [-3.503, 8.872, 20.132], [-5.014, 3.612, 20.132], [0.986, 5.716, 20.093], [-7.491, 5.85, 20.891], [-3.028, 2.699, 20.874], [3.032, 4.812, 20.862], [-4.493, 6.913, 20.924], [-1.492, 7.971, 20.911], [-0.004, 3.752, 20.842], [0.479, 2.409, 20.841], [-4.014, 5.577, 20.926], [1.944, 7.671, 20.868], [-5.494, 9.785, 20.875], [-2.518, 10.838, 20.91], [-1.026, 6.636, 20.901], [-7.997, 7.285, 22.454], [-3.485, 4.16, 22.536], [2.483, 6.24, 22.476], [-5.032, 8.338, 22.539], [-2.001, 9.409, 22.551], [-0.518, 5.213, 22.477], [-4.26, 10.96, 22.53], [0.245, 7.851, 22.552], [1.774, 3.621, 22.413], [-5.746, 5.708, 22.573], [-2.767, 6.798, 22.583], [-1.303, 2.544, 22.415]]}, "structure_relaxed_in_r2scan": {"lattice_angstrom": [[4.501, 6.324, 0.0], [-9.002, 6.324, 0.0], [4.479, -1.219, 38.743]], "species": ["C", "C", "C", "C", "C", "C", "C", "C", "C", "C", "C", "C", "Sc", "Sc", "Sc", "Sc", "Sc", "Sc", "Sc", "Sc", "Sc", "Sc", "Sc", "Se", "Te", "Se", "Se", "Te", "Te", "Te", "Cd", "Cd", "Cd", "Se", "Cd", "Se", "Cd", "Se", "Cd", "Cd", "Te", "Cd", "Te", "Cd", "Te", "Se", "Cd", "Se", "Cd", "Se", "Cd", "Cd", "Te", "Cd", "Te", "Cd", "Te", "Se", "Cd", "Se", "Cd", "Se", "Cd", "Cd", "Te", "Cd", "Te", "Cd", "Te", "Se", "Cd", "Se", "Cd", "Se", "Cd", "Cd", "Te", "Cd", "Te", "Te", "Cd", "Cd", "Te", "Se", "Se", "Se", "Sc", "Sc", "Sc", "Sc", "Sc", "Sc", "Sc", "Sc", "Sc", "Sc", "Sc", "Sc", "C", "C", "C", "C", "C", "C", "C", "C", "C", "C", "C", "C", "Ru", "Ru", "Ru", "Ru", "Ru", "Ru", "Sc", "Sc", "Sc", "Sc", "Sc", "Sc", "C", "C", "C", "C", "C", "C", "C", "C", "C", "C", "C", "C", "Sc", "Sc", "Sc", "Sc", "Sc", "Sc", "Sc", "Sc", "Sc", "Sc", "Sc", "Sc", "C", "C", "C", "C", "C", "C", "C", "C", "C", "C", "C", "C", "Ru", "Ru", "Ru", "Ru", "Ru", "Ru", "Sc", "Sc", "Sc", "Sc", "Sc", "Sc"], "cartesian_positions_angstrom": [[-3.936, 3.712, -14.556], [-4.425, 5.004, -14.651], [1.558, 7.086, -14.482], [2.068, 5.762, -14.455], [-1.455, 6.04, -14.512], [-1.016, 4.692, -14.512], [-5.44, 7.884, -14.422], [-5.942, 9.206, -14.426], [-2.454, 8.92, -14.424], [-2.884, 10.262, -14.418], [0.107, 1.83, -14.465], [0.576, 0.497, -14.438], [-0.412, 8.047, -13.984], [-3.492, 6.908, -13.841], [-4.899, 11.183, -13.881], [1.034, 3.81, -13.94], [-6.339, 5.864, -13.816], [-1.975, 2.7, -13.929], [-1.434, 5.261, -12.358], [1.792, 6.396, -12.223], [-2.56, 9.524, -12.191], [-5.676, 8.554, -12.195], [0.329, 1.228, -12.235], [-0.563, 7.548, -11.494], [-4.462, 5.382, -11.476], [-4.678, 11.237, -11.258], [0.682, 3.961, -11.371], [-2.614, 8.377, -8.961], [-2.291, 1.702, -9.27], [-6.867, 7.865, -9.247], [-0.257, 6.971, -8.373], [-9.166, 6.317, -8.693], [-4.556, 6.326, -8.754], [-4.506, 4.705, -6.692], [-2.372, 9.757, -6.585], [-4.708, 11.042, -6.656], [2.073, 3.167, -6.883], [-0.087, 4.818, -6.808], [-2.246, 3.22, -6.801], [-4.501, 6.213, -4.5], [-2.25, 7.905, -4.5], [-4.501, 12.537, -4.5], [-6.751, 7.905, -4.5], [0.0, 6.213, -4.5], [2.25, 7.905, -4.5], [-4.501, 4.744, -2.25], [-2.25, 9.598, -2.25], [-4.501, 11.068, -2.25], [2.25, 3.273, -2.25], [0.0, 4.744, -2.25], [-2.25, 3.273, -2.25], [-4.501, 6.213, 0.0], [-2.25, 7.905, 0.0], [-4.501, 12.537, 0.0], [-6.751, 7.905, 0.0], [0.0, 6.213, 0.0], [2.25, 7.905, 0.0], [-4.501, 4.744, 2.25], [-2.25, 9.598, 2.25], [-4.501, 11.068, 2.25], [2.25, 3.273, 2.25], [0.0, 4.744, 2.25], [-2.25, 3.273, 2.25], [-4.501, 6.213, 4.5], [-2.25, 7.905, 4.5], [-4.501, 12.537, 4.5], [-6.751, 7.905, 4.5], [0.0, 6.213, 4.5], [2.25, 7.905, 4.5], [-4.406, 4.711, 6.673], [-2.189, 9.689, 6.696], [-4.612, 10.871, 6.544], [1.973, 3.274, 6.801], [-0.091, 4.85, 6.779], [-2.096, 3.227, 6.821], [-4.505, 6.682, 8.354], [1.711, 7.482, 8.63], [-0.262, 0.085, 8.354], [-6.961, 7.784, 9.046], [-2.642, 8.555, 9.221], [-1.014, 7.322, 11.117], [1.716, 8.407, 11.219], [-5.784, 10.52, 11.272], [-3.982, 6.283, 11.627], [-7.138, 5.251, 11.663], [-0.037, 3.05, 11.621], [-6.444, 7.821, 12.403], [-3.457, 8.96, 12.442], [-1.97, 4.714, 12.56], [1.061, 5.661, 12.502], [-5.003, 3.777, 12.538], [-0.407, 0.441, 12.541], [-1.193, 7.357, 14.069], [-2.716, 2.048, 14.08], [-5.71, 10.48, 14.156], [-4.198, 6.297, 14.216], [-7.208, 5.226, 14.229], [0.28, 3.098, 14.205], [-3.699, 9.576, 14.725], [-3.209, 8.259, 14.713], [-6.221, 7.196, 14.712], [-6.691, 8.517, 14.697], [-2.173, 5.379, 14.75], [0.799, 6.403, 14.717], [-1.739, 4.029, 14.745], [1.271, 5.073, 14.74], [-0.223, 9.307, 14.732], [-5.181, 4.319, 14.767], [-0.699, 1.132, 14.739], [4.27, 6.121, 14.756], [1.798, 3.642, 16.387], [-2.703, 6.806, 16.391], [-1.225, 2.578, 16.39], [-4.225, 11.009, 16.404], [-5.693, 5.75, 16.411], [0.298, 7.857, 16.37], [-7.958, 7.326, 16.38], [-3.453, 4.161, 16.378], [2.536, 6.277, 16.368], [-4.959, 8.386, 16.378], [-1.955, 9.429, 16.375], [-0.462, 5.226, 16.371], [1.282, 5.076, 17.99], [-3.221, 8.236, 18.0], [-1.727, 4.021, 17.997], [4.275, 6.125, 17.998], [-6.221, 7.181, 17.998], [-0.218, 9.29, 17.993], [-6.694, 8.526, 17.994], [-2.195, 5.366, 17.998], [-0.701, 1.142, 17.994], [-3.698, 9.575, 18.003], [-5.192, 4.308, 18.003], [0.803, 6.418, 17.985], [0.288, 3.11, 18.737], [-4.205, 6.271, 18.754], [-2.712, 2.057, 18.743], [-5.712, 10.485, 18.747], [-7.209, 5.209, 18.748], [-1.207, 7.332, 18.744], [-6.457, 7.845, 20.229], [-1.964, 4.696, 20.24], [-0.464, 0.471, 20.234], [-3.455, 8.899, 20.244], [-4.956, 3.634, 20.244], [1.037, 5.75, 20.228], [-7.442, 5.868, 20.986], [-2.958, 2.724, 21.003], [3.052, 4.835, 20.987], [-4.442, 6.936, 21.01], [-1.446, 8.008, 21.004], [0.047, 3.784, 20.965], [0.526, 2.436, 20.969], [-3.974, 5.591, 21.015], [2.014, 7.707, 20.998], [-5.467, 9.814, 20.987], [-2.46, 10.858, 20.997], [-0.972, 6.674, 20.995], [-7.94, 7.329, 22.557], [-3.468, 4.155, 22.639], [2.502, 6.263, 22.609], [-4.986, 8.36, 22.6], [-1.925, 9.437, 22.62], [-0.444, 5.226, 22.568], [-4.211, 11.007, 22.617], [0.29, 7.848, 22.654], [1.79, 3.635, 22.56], [-5.704, 5.731, 22.631], [-2.7, 6.79, 22.646], [-1.221, 2.58, 22.587]]}}, {"contact_face": "(011)", "contact_strains_percent": [2.6, -4.5], "area_angstrom2": 85.4, "formula": "C48Cd27Ru8Sc39Se18Te15", "electron_barrier_eV": -0.54, "hole_barrier_eV": 1.63, "interface_energy_J_per_m2": 0.19, "rough_electron_barriers_at_the_semiconductors_upper_and_lower_faces_from_the_field_in_its_middle_eV": [-0.72, -0.36], "k_mesh": [4, 2, 1], "largest_force_eV_per_angstrom": 0.104, "relaxation_settled": true, "thickest_mixed_layer_angstrom": 0.2, "contact_atoms": 95, "contact_atoms_over_3.6_angstrom_from_the_semiconductors": 68, "structure_from_the_learned_potential": {"lattice_angstrom": [[0.0, 6.324, 0.0], [-13.502, 0.0, 0.0], [6.627, 1.118, 35.951]], "species": ["C", "Sc", "C", "C", "Sc", "Sc", "C", "Sc", "C", "C", "C", "C", "Sc", "C", "C", "C", "Sc", "C", "Sc", "Sc", "C", "C", "C", "C", "Sc", "Sc", "Sc", "Sc", "Sc", "Se", "Se", "Se", "Te", "Te", "Te", "Cd", "Cd", "Cd", "Se", "Cd", "Se", "Cd", "Se", "Cd", "Cd", "Te", "Cd", "Te", "Cd", "Te", "Se", "Cd", "Se", "Cd", "Se", "Cd", "Cd", "Te", "Cd", "Te", "Cd", "Te", "Se", "Cd", "Se", "Cd", "Se", "Cd", "Cd", "Te", "Cd", "Te", "Cd", "Te", "Se", "Cd", "Se", "Cd", "Se", "Cd", "Cd", "Cd", "Cd", "Te", "Te", "Te", "Se", "Sc", "Se", "Se", "Sc", "Sc", "Sc", "Sc", "Sc", "C", "C", "C", "C", "Sc", "C", "Sc", "C", "C", "Sc", "Sc", "C", "C", "C", "C", "C", "Sc", "C", "Sc", "C", "C", "Sc", "C", "Sc", "Ru", "Ru", "Ru", "Ru", "Sc", "Sc", "Sc", "Sc", "C", "C", "C", "C", "C", "C", "C", "C", "Sc", "Sc", "Sc", "Sc", "C", "C", "C", "C", "C", "C", "C", "C", "Sc", "Sc", "Sc", "Sc", "Ru", "Ru", "Ru", "Ru"], "cartesian_positions_angstrom": [[-5.315, 4.935, -15.053], [-2.724, 4.839, -14.987], [-11.968, 3.371, -14.951], [-11.933, 0.118, -14.929], [-9.596, 0.176, -14.938], [-9.591, 3.33, -14.915], [-5.221, 1.797, -14.824], [-2.853, 1.781, -14.698], [-8.122, 4.92, -14.063], [-4.64, 5.335, -13.978], [-8.131, 1.748, -13.961], [-1.513, 0.104, -13.83], [-13.138, 1.715, -13.783], [-11.509, 3.325, -13.674], [-1.309, 3.338, -13.656], [-11.482, 0.121, -13.632], [-6.375, 3.404, -13.62], [-4.842, 1.779, -13.438], [-13.166, 4.933, -13.427], [-6.463, 0.188, -13.403], [-9.095, 4.955, -13.188], [-8.983, 1.686, -12.962], [-2.469, 3.588, -12.911], [-1.341, 0.747, -12.646], [-3.279, 5.814, -12.372], [-10.452, 3.218, -11.829], [-10.298, -0.027, -11.848], [-4.071, 2.648, -11.663], [-1.051, 2.576, -11.463], [-5.501, 4.836, -11.172], [-12.796, 4.548, -10.831], [-8.924, 4.571, -10.293], [-11.194, 1.631, -9.266], [-6.737, 1.799, -9.277], [-2.481, 1.458, -9.175], [-13.452, -0.04, -8.894], [-4.996, 6.098, -8.715], [-8.882, 0.14, -8.514], [-8.977, 4.673, -6.596], [-11.235, 3.252, -6.809], [-4.478, 4.618, -6.678], [-6.753, 3.147, -6.816], [-0.016, 4.713, -6.779], [-2.218, 3.173, -6.814], [-9.002, 6.213, -4.5], [-11.252, 1.58, -4.5], [-4.501, 6.213, -4.5], [-6.751, 1.58, -4.5], [0.0, 6.213, -4.5], [-2.25, 1.58, -4.5], [-9.002, 4.744, -2.25], [-11.252, 3.273, -2.25], [-4.501, 4.744, -2.25], [-6.751, 3.273, -2.25], [0.0, 4.744, -2.25], [-2.25, 3.273, -2.25], [-9.002, 6.213, 0.0], [-11.252, 1.58, 0.0], [-4.501, 6.213, 0.0], [-6.751, 1.58, 0.0], [0.0, 6.213, 0.0], [-2.25, 1.58, 0.0], [-9.002, 4.744, 2.25], [-11.252, 3.273, 2.25], [-4.501, 4.744, 2.25], [-6.751, 3.273, 2.25], [0.0, 4.744, 2.25], [-2.25, 3.273, 2.25], [-9.002, 6.213, 4.5], [-11.252, 1.58, 4.5], [-4.501, 6.213, 4.5], [-6.751, 1.58, 4.5], [0.0, 6.213, 4.5], [-2.25, 1.58, 4.5], [-8.979, 4.555, 6.648], [-11.328, 3.204, 6.8], [-4.483, 4.724, 6.763], [-6.662, 3.178, 6.787], [-0.044, 4.698, 6.634], [-2.267, 3.157, 6.826], [-0.243, 0.101, 8.594], [-4.23, -0.007, 8.809], [-9.065, 5.982, 8.751], [-11.258, 1.496, 9.187], [-6.638, 1.593, 9.248], [-2.237, 1.846, 9.366], [-13.047, 4.398, 10.178], [-8.954, 2.016, 10.843], [-4.271, 4.898, 11.116], [-9.284, 4.664, 11.065], [-1.487, 4.406, 11.892], [-6.139, 3.207, 12.027], [-12.162, 5.991, 12.147], [-12.16, 2.872, 12.165], [-6.252, 0.195, 12.475], [-8.083, 1.599, 12.675], [-0.503, 5.988, 13.153], [-0.484, 2.892, 13.177], [-7.202, 4.584, 13.398], [-9.534, 6.046, 13.587], [-11.311, 1.259, 13.524], [-3.156, 1.286, 13.656], [-11.348, 4.457, 13.627], [-4.95, 2.664, 13.698], [-9.621, 2.859, 13.792], [-3.579, 4.455, 13.818], [-1.67, 5.832, 13.844], [-1.678, 3.054, 13.829], [-7.832, 1.215, 14.006], [-4.931, -0.05, 14.05], [-8.094, 4.466, 14.35], [-13.466, 1.273, 14.735], [-10.978, 1.252, 14.9], [0.036, 4.444, 14.864], [-11.035, 4.471, 14.976], [-4.438, 2.758, 15.03], [-6.695, 2.84, 15.156], [-4.331, 6.067, 15.245], [-6.738, 6.04, 15.321], [-2.277, 2.84, 15.863], [-2.269, 6.021, 15.899], [-9.038, 4.446, 16.038], [-8.998, 1.276, 15.965], [-11.312, 2.841, 16.649], [-11.298, 6.044, 16.662], [-4.512, 4.404, 16.787], [-4.52, 1.306, 16.81], [-0.174, 2.858, 16.706], [-0.162, 6.028, 16.703], [-6.903, 4.382, 16.928], [-6.927, 1.322, 16.913], [-3.233, 2.864, 17.938], [-3.235, 6.009, 17.94], [-10.048, 4.405, 17.961], [-10.02, 1.291, 17.938], [-8.244, 2.847, 18.131], [-8.247, 6.013, 18.099], [-1.447, 4.435, 17.981], [-1.452, 1.283, 17.968], [-6.432, 1.284, 18.229], [-6.429, 4.417, 18.247], [-13.18, 2.847, 18.05], [-13.169, 6.037, 18.032], [-9.542, 1.278, 19.283], [-9.566, 4.391, 19.296], [-2.749, 2.868, 19.269], [-2.744, 6.017, 19.263], [-11.87, 1.342, 19.353], [-11.922, 4.406, 19.322], [-5.122, 2.855, 19.362], [-5.124, 6.022, 19.35], [-0.665, 2.821, 20.156], [-0.644, 6.068, 20.078], [-7.424, 4.478, 20.192], [-7.421, 1.217, 20.171]]}, "structure_relaxed_in_r2scan": {"lattice_angstrom": [[0.0, 6.324, 0.0], [-13.502, 0.0, 0.0], [6.61, 1.208, 36.065]], "species": ["C", "Sc", "C", "C", "Sc", "Sc", "C", "Sc", "C", "C", "C", "C", "Sc", "C", "C", "C", "Sc", "C", "Sc", "Sc", "C", "C", "C", "C", "Sc", "Sc", "Sc", "Sc", "Sc", "Se", "Se", "Se", "Te", "Te", "Te", "Cd", "Cd", "Cd", "Se", "Cd", "Se", "Cd", "Se", "Cd", "Cd", "Te", "Cd", "Te", "Cd", "Te", "Se", "Cd", "Se", "Cd", "Se", "Cd", "Cd", "Te", "Cd", "Te", "Cd", "Te", "Se", "Cd", "Se", "Cd", "Se", "Cd", "Cd", "Te", "Cd", "Te", "Cd", "Te", "Se", "Cd", "Se", "Cd", "Se", "Cd", "Cd", "Cd", "Cd", "Te", "Te", "Te", "Se", "Sc", "Se", "Se", "Sc", "Sc", "Sc", "Sc", "Sc", "C", "C", "C", "C", "Sc", "C", "Sc", "C", "C", "Sc", "Sc", "C", "C", "C", "C", "C", "Sc", "C", "Sc", "C", "C", "Sc", "C", "Sc", "Ru", "Ru", "Ru", "Ru", "Sc", "Sc", "Sc", "Sc", "C", "C", "C", "C", "C", "C", "C", "C", "Sc", "Sc", "Sc", "Sc", "C", "C", "C", "C", "C", "C", "C", "C", "Sc", "Sc", "Sc", "Sc", "Ru", "Ru", "Ru", "Ru"], "cartesian_positions_angstrom": [[-5.214, 4.789, -15.118], [-2.711, 4.78, -15.002], [-11.929, 3.239, -14.984], [-11.901, 0.045, -14.981], [-9.582, 0.074, -15.018], [-9.592, 3.227, -15.005], [-5.186, 1.726, -14.861], [-2.855, 1.719, -14.799], [-8.137, 4.819, -14.068], [-4.613, 5.322, -14.032], [-8.136, 1.672, -13.969], [-1.463, 0.084, -13.809], [-13.119, 1.622, -13.813], [-11.453, 3.232, -13.701], [-1.278, 3.263, -13.674], [-11.43, 0.051, -13.681], [-6.301, 3.308, -13.72], [-4.782, 1.696, -13.435], [-13.078, 4.832, -13.52], [-6.396, 0.104, -13.506], [-9.098, 4.834, -13.196], [-8.994, 1.644, -12.993], [-2.406, 3.546, -12.926], [-1.299, 0.705, -12.621], [-3.347, 5.929, -12.442], [-10.416, 3.212, -11.876], [-10.294, -0.056, -11.901], [-4.046, 2.689, -11.722], [-0.979, 2.561, -11.458], [-5.48, 4.82, -11.176], [-12.766, 4.537, -10.873], [-8.905, 4.608, -10.3], [-11.208, 1.624, -9.232], [-6.766, 1.788, -9.233], [-2.475, 1.448, -9.204], [-13.453, -0.085, -8.935], [-5.02, 6.059, -8.769], [-8.913, 0.12, -8.489], [-8.981, 4.641, -6.545], [-11.25, 3.263, -6.854], [-4.472, 4.64, -6.659], [-6.733, 3.169, -6.832], [-0.035, 4.706, -6.747], [-2.24, 3.153, -6.871], [-9.002, 6.213, -4.5], [-11.252, 1.58, -4.5], [-4.501, 6.213, -4.5], [-6.751, 1.58, -4.5], [0.0, 6.213, -4.5], [-2.25, 1.58, -4.5], [-9.002, 4.744, -2.25], [-11.252, 3.273, -2.25], [-4.501, 4.744, -2.25], [-6.751, 3.273, -2.25], [0.0, 4.744, -2.25], [-2.25, 3.273, -2.25], [-9.002, 6.213, 0.0], [-11.252, 1.58, 0.0], [-4.501, 6.213, 0.0], [-6.751, 1.58, 0.0], [0.0, 6.213, 0.0], [-2.25, 1.58, 0.0], [-9.002, 4.744, 2.25], [-11.252, 3.273, 2.25], [-4.501, 4.744, 2.25], [-6.751, 3.273, 2.25], [0.0, 4.744, 2.25], [-2.25, 3.273, 2.25], [-9.002, 6.213, 4.5], [-11.252, 1.58, 4.5], [-4.501, 6.213, 4.5], [-6.751, 1.58, 4.5], [0.0, 6.213, 4.5], [-2.25, 1.58, 4.5], [-8.969, 4.56, 6.591], [-11.281, 3.193, 6.853], [-4.461, 4.719, 6.722], [-6.654, 3.185, 6.83], [-0.01, 4.665, 6.606], [-2.26, 3.158, 6.848], [-0.171, 0.06, 8.601], [-4.224, -0.082, 8.874], [-8.993, 5.979, 8.74], [-11.192, 1.493, 9.214], [-6.612, 1.55, 9.176], [-2.192, 1.789, 9.313], [-13.005, 4.426, 10.256], [-8.866, 2.032, 10.874], [-4.274, 4.8, 11.111], [-8.691, 4.699, 11.013], [-1.532, 4.423, 11.956], [-6.186, 3.191, 12.1], [-12.218, 5.992, 12.28], [-12.203, 2.88, 12.265], [-6.369, 0.107, 12.47], [-8.101, 1.608, 12.722], [-0.533, 5.987, 13.26], [-0.515, 2.897, 13.263], [-7.204, 4.595, 13.495], [-9.527, 6.066, 13.684], [-11.319, 1.279, 13.562], [-3.249, 1.292, 13.787], [-11.335, 4.444, 13.662], [-5.019, 2.734, 13.807], [-9.634, 2.818, 13.893], [-3.585, 4.452, 13.878], [-1.725, 5.838, 13.891], [-1.722, 3.05, 13.873], [-7.869, 1.204, 14.079], [-5.003, -0.092, 14.054], [-8.093, 4.436, 14.422], [-13.517, 1.272, 14.83], [-11.028, 1.249, 14.955], [0.0, 4.441, 14.972], [-11.046, 4.441, 15.02], [-4.49, 2.828, 15.14], [-6.725, 2.81, 15.255], [-4.445, 6.068, 15.282], [-6.774, 6.059, 15.388], [-2.319, 2.877, 15.943], [-2.329, 6.003, 15.956], [-9.054, 4.396, 16.098], [-9.027, 1.296, 16.045], [-11.302, 2.821, 16.732], [-11.275, 6.036, 16.727], [-4.524, 4.413, 16.84], [-4.529, 1.301, 16.868], [-0.192, 2.854, 16.778], [-0.17, 6.019, 16.766], [-6.956, 4.413, 16.998], [-6.968, 1.296, 16.998], [-3.245, 2.85, 18.028], [-3.263, 6.023, 18.022], [-10.046, 4.406, 18.049], [-10.043, 1.288, 18.041], [-8.281, 2.849, 18.216], [-8.289, 6.01, 18.182], [-1.454, 4.443, 18.05], [-1.463, 1.272, 18.033], [-6.476, 1.273, 18.306], [-6.481, 4.418, 18.311], [-13.211, 2.839, 18.123], [-13.194, 6.029, 18.104], [-9.56, 1.284, 19.384], [-9.571, 4.398, 19.396], [-2.75, 2.86, 19.343], [-2.764, 6.018, 19.333], [-11.911, 1.312, 19.458], [-11.933, 4.412, 19.401], [-5.187, 2.853, 19.435], [-5.186, 6.016, 19.436], [-0.699, 2.853, 20.244], [-0.69, 6.035, 20.179], [-7.431, 4.441, 20.283], [-7.427, 1.254, 20.276]]}}], "notes_on_the_results": {"notes": ["in cells 1, 2 and 3 the two interfaces together are rich in the semiconductor's anions, as the search could choose among a face's endings and add atoms; a real contact with fewer to draw on could have another barrier", "the relaxation of cell 2 stopped before it had settled, so those values aren't a fully relaxed interface's", "at electron barriers under 0.14 eV the Fermi level is inside r²SCAN's own conduction band, whose electrons may hold the barrier up", "in 1 of its 3 cells the two crystals have mixed, so the interface isn't abrupt: the barrier there is that of the mixed layer found, and not of the contact's own crystal and face, and the interface energy includes the heat of that reaction, as far as this thin cell and short search let it go", "the search could add or remove atoms at the chemical potentials given, as if from a reservoir, and the interface energy includes what that gained; had the two crystals been their only source, with pure elements left over or the alloy's proportions shifted, the same cells would give 1.48 J/m², or less if those elements reacted in turn"]}, "run_times": ["structure search with the learned potential PET-MAD, 3 runs (123 to 170 atoms): 951 to 1,563 s each on 16 vCPUs (AMD EPYC).", "r²SCAN relaxation in our DFT code, 3 runs (123 to 170 atoms): 277 to 1,498 s each on 16 vCPUs (AMD EPYC, Intel Xeon).", "r²SCAN single point in our DFT code (123 atoms): 624 s on 16 vCPUs (AMD EPYC).", "r²SCAN single point in our DFT code, 2 runs (155 to 170 atoms): 214 to 525 s each on 16 vCPUs (AMD EPYC, Intel Xeon)."]}